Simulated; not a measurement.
{"formula": "AlSb0.109P0.891", "space_group": "F-43m", "property": "random alloy", "of": {"alloy": "AlSb1-xPx", "x": 0.891}, "method": {"name": "r²SCAN+rVV10 on a special quasirandom cell of 110 atoms, at 0 K and without the entropy of mixing; the gap is HSE06's without spin–orbit coupling, self-consistent on one k-point, plus what a dense mesh adds in the end members, and with degenerate band edges averaged", "program": "The DFT code, and icet 4.0 for the arrangement", "known_error": "In our tests on 14 alloys of tetrahedral semiconductors, the gap (with spin–orbit coupling, where that was calculated) was on average 0.2 eV narrower than the measured one (mostly at low temperature); and outside the nitrides the bowing was on average 0.1 eV off, and usually too small."}, "notes": ["The distances are means over each shared site's 4 nearest atoms.", "Our list of phases has no other structure of this formula, so none was compared.", "Coordinates of k are in the reciprocal axes of the conventional cell."], "caution": "Some of these results are doubtful; see the notes after them.", "structure": {"cell": {"a": 5.54}, "sites": [["Al", "4a", 0, 0, 0], [{"Sb": 0.109, "P": 0.891}, "4c", 0.25, 0.25, 0.25]], "relaxed_in": "r²SCAN+rVV10", "starting_structure": "one between the relaxed AlSb and AlP, both begun in the structure of AlSb, which is a measured one from the Crystallography Open Database"}, "values": {"band_gap_eV": 2.01, "band_gap_with_spin_orbit_eV": 1.93, "gap_type": "indirect", "valence_top_at": "Γ", "conduction_bottom_at": "near k = (0.89, 0, 0)", "bowing_at_this_x_eV": 2.96, "bowing_with_spin_orbit_eV": 3.39, "end_members_gaps_in_this_structure_eV": {"AlSb": 1.76, "AlP": 2.36}, "mixing_energy_meV_per_atom": 23.8, "interaction_parameter_eV_per_shared_site": 0.49, "formation_energy_eV_per_atom": -0.651, "density_g_per_cm3": 2.65, "volume_Å3_per_atom": 21.25, "volume_above_vegards_law_percent": -0.3, "mean_nearest_neighbour_distances_Å": {"Al–Sb": 2.59, "Al–P": 2.38}}, "ground_state": {"method": "r²SCAN+rVV10", "program": "dft", "energy_above_hull_meV_per_atom": 24}, "notes_on_the_results": {"notes": ["The valence top is the mean of levels that lie up to 0.18 eV apart in this cell.", "The gap with spin–orbit coupling is HSE06's, less the 0.08 eV that the coupling takes from r²SCAN+rVV10's gap in this cell.", "The structure is the supercell's average, in AlSb's symmetry, and the atoms lie up to 0.29 Å from its sites. A learned potential took the relaxation's first steps, and DFT finished it.", "The formation energy is relative to fcc Al, black P (measured enthalpies start from red P or else from white P, which lies higher) and rhombohedral Sb."]}, "run_times": {"this_property": ["r²SCAN+rVV10 single point, 7 runs (2 atoms): from 1 s (1,024 k-points) to 6 s (6×6×6 k-mesh, spin-polarised) on 4 vCPUs, summing to 26 s.", "r²SCAN+rVV10 relaxation, 2 runs (2 atoms, 6×6×6 k-mesh, 4 steps): 6 to 7 s each on 4 vCPUs.", "r²SCAN+rVV10 relaxation (110 atoms, 2×2×2 k-mesh, 4 steps): 7.1 min on 16 vCPUs (AMD EPYC).", "r²SCAN+rVV10 single point with band energies, 8 runs (2 atoms): from 1 s (6×6×6 k-mesh, bands at 68 k-points) to 3 s (55 k-points, bands at 5 k-points) on 4 vCPUs, summing to 14 s.", "r²SCAN+rVV10 single point with band energies (110 atoms, 1 k-point, bands at 8 k-points): 5.5 min on 16 vCPUs (AMD EPYC).", "r²SCAN+rVV10+SOC single point with band energies, 4 runs (2 atoms): from 4 s (55 k-points, bands at 5 k-points) to 14 s (5×5×5 k-mesh, bands at 9 k-points) on 4 vCPUs, summing to 36 s.", "r²SCAN+rVV10+SOC single point with band energies (110 atoms, 1 k-point, bands at 2 k-points): 35 min on 16 vCPUs (AMD EPYC).", "The learned potential PET-MAD, first guess at the structure, which DFT may not use (2 atoms): 13 s on 4 vCPUs (Intel Xeon).", "The learned potential PET-MAD, relaxations of the shaken end members, with the choice of their supercell (110 atoms): 39 s on 4 vCPUs (Intel Xeon).", "HSE06 single point with band energies, 4 runs (2 atoms, bands at 5 k-points): from 8 s (6×6×6 k-mesh) to 26 s (55 k-points) on 16 vCPUs, summing to 68 s.", "icet and the learned potential PET-MAD, search for a special quasirandom structure, and its relaxation to start DFT from (110 atoms): 33 s on 4 vCPUs (Intel Xeon).", "HSE06 single point with unfolded bands (110 atoms, 1 k-point, bands at 3 k-points): 20 min on 16 vCPUs (AMD EPYC).", "Together these used 18 vCPU-hours.", "Of these, the runs added for a random alloy's supercell used 18 vCPU-hours.", "Its runs, timed or not, include those on its pure end members."]}}